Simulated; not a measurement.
{"formula": "FeCl2", "space_group": "C2/m", "property": "an insulator's onset of absorption, refractive index and limiting solar efficiency", "method": {"name": "an absorption spectrum, starting from the crystal as relaxed in r²SCAN+U+rVV10 (U = 2.5 eV on Fe)", "program": "Our DFT code; VASP 6.6.1", "settings": {"gap": "G0W0", "wavelength": 589, "thickness": 500}, "run_in": "r²SCAN+U+rVV10", "by_quantity": ["optical gap: r²SCAN+U+rVV10 with independent particles and G₀W₀'s gap, where absorption reaches 1 per μm", "band gap: G₀W₀ from r²SCAN; by VASP", "birefringence: r²SCAN+U+rVV10 with independent particles and G₀W₀'s gap, at long wavelengths; in size", "electronic permittivity: r²SCAN+U+rVV10 with independent particles and G₀W₀'s gap; a mean over directions", "refractive index: r²SCAN+U+rVV10 with independent particles and G₀W₀'s gap, at long wavelengths; a mean over directions"], "in_general": "Direct transitions are summed as independent particles, usually on r²SCAN's bands, and all are moved by one shift, to the chosen method's least direct gap. Excitons, local fields, phonons and spin–orbit coupling are left out. Abbe numbers are typically a quarter too high, and absorption near the edge is often only half the measured. Our DFT code gives the shifted dielectric function and the gap's transitions, from few k-points, since it interpolates by k·p theory. Our own scripts work out the absorption, indices, Kane energy and a film's limiting efficiency under NREL's ASTM G173 spectrum.", "caveats": ["A shift to G₀W₀'s gap, with no excitons to draw the absorption back down, tends to make the index and its dispersion too low, most where the gap is wide."]}, "notes": ["In a magnet one shift for all transitions is crude, and those within an ion's own shell, which colour many such crystals, are missing. Local fields would lower the index and the absorption most for light polarised perpendicular to its layers.", "A shift to G₀W₀'s gap, with no excitons to draw the absorption back down, tends to make the index and its dispersion too low, most where the gap is wide. Our tests of the index and the Abbe number were with HSE06's gap."], "values": {"photon_energy_at_which_absorption_reaches_1_per_μm_in_eV": "2.69 (0.59 eV above the gap)", "height_of_the_onset_of_absorption_above_the_band_gap_in_eV": 0.59, "Kane_energy_of_the_transition_across_the_least_direct_gap_in_eV": 0.0, "spread_of_the_onset_of_absorption_between_polarisations_in_eV": 0.36, "absorption_coefficient_at_589_nm_in_per_μm": 0.02, "limiting_solar_efficiency_of_a_film_500_nm_thick_in_%": 8.0, "refractive_index_at_589_nm": 2.04, "refractive_index_at_589_nm_if_that_lies_below_the_direct_gap": null, "long-wave_refractive_index_by_independent_particles": 1.97, "electronic_permittivity_by_independent_particles": 3.87, "birefringence_at_589_nm": 0.139, "birefringence_at_589_nm_if_that_lies_below_the_direct_gap": null, "long-wave_birefringence_by_independent_particles": 0.098, "Abbe_number": null, "band_gap_by_G₀W₀_to_which_the_spectrum_is_moved_in_eV": "2.1 (by VASP)"}, "structure": {"cell": {"a": 6.283, "b": 3.543, "c": 6.211, "beta": 110.34}, "sites": [["Fe", "2a", 0, 0, 0], ["Cl", "4i", 0.2529, 0, 0.7629]], "relaxed_in": "r²SCAN+U+rVV10 (U = 2.5 eV on Fe)", "starting_structure": "a calculated one from the Materials Project"}, "notes_on_the_results": {"notes": ["Optical spectrum by independent particles, in our DFT code with r²SCAN+U+rVV10, without excitons, local fields, phonons or spin–orbit coupling. Every transition is moved down by 0.54 eV, which makes the least direct gap the same as in VASP's G₀W₀ from r²SCAN, 2.10 eV. That is also its band gap.", "The transition across r²SCAN+U+rVV10's least direct gap is forbidden or nearly so: its Kane energy 2|p|²/m is under 0.01 eV. The first one at that point whose mean Kane energy is 1 eV or more lies 2.41 eV higher.", "Averaged over polarisations, absorption reaches 1 per μm (10⁴ cm⁻¹) at 2.69 eV, which is 0.59 eV above the band gap of 2.10 eV, and 10 per μm at 4.33 eV. At 589 nm (2.10 eV) it is 0.02 per μm. Direct absorption that is under 1 per μm, but can still matter in a thick piece, begins at the least direct gap of 2.10 eV.", "Some polarisation reaches 1 per μm at 2.67 eV, and at 3.03 eV all of them do, a spread of 0.36 eV. The first polarisation lies at 5° from a and the last at 44° from c, 72° apart. In between, the strongest absorption falls back to 1.3 per μm, at 2.92 eV.", "Up to 9 eV, the mean ε₂ has peaks of 2.1 at 5.2 eV and 5.3 at 7.6 eV.", "With the ions held, the mean permittivity is 3.87 in the static limit, for a long-wave index of 1.97 and a birefringence of 0.098. At 589 nm the mean refractive index is 2.04 (1.96 nearly perpendicular to the ab plane, 2.06 at 6° from a and 2.10 along b), with a birefringence of 0.139. That photon's energy lies above the direct gap, so the index there is the real part of a complex one, and can change fast with the wavelength. The mean index rises by 0.0623 from 656 to 486 nm, for an Abbe number of 16.8, which doesn't count, since the crystal absorbs at or near those wavelengths.", "Sunlight (AM1.5G) offers 12.4 mA/cm² above the band gap of 2.10 eV, of which a film 500 nm thick on a mirror, with no reflection at its front, absorbs 4.9. With only the radiative loss of a perfect absorber with that gap, the film's efficiency would be 8.0%."]}, "run_times": {"this_calculation": ["Our DFT code, r²SCAN+U+rVV10 single point with band energies (6 atoms, 324 k-points, bands at 24 k-points, spin-polarised): 15 s on 16 vCPUs (AMD EPYC).", "Our DFT code, r²SCAN+U+rVV10 single point with independent-particle optics, 2 runs (6 atoms, 324 k-points, spin-polarised): 10 s (1 k-point for the optics, 22 empty bands) and 70 s (36 empty bands) on 16 vCPUs (AMD EPYC)."]}}